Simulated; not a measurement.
{"formula": "Sr12RhPd6", "space_group": "R-3", "property": "electric field gradients and quadrupole couplings", "method": {"name": "r²SCAN", "program": "our DFT code", "known_error": "In our tests on 74 crystals, 83 quadrupole couplings of various elements lay typically 10% from the measured ones, and within 25% four times in five, though small ones can be far off."}, "notes": ["The gradients are for atoms at rest. Vzz is the tensor's principal value of largest size. A coupling is the size of eQVzz/h, for the isotope's tabulated quadrupole moment Q (Stone, IAEA, INDC(NDS)-0833, 2021). A site's number counts its element's sites in the structure's order.", "The gradient at Pd is what is left of large parts that cancel. In our repeats of gradients over 0.3 × 10²¹ V/m² that passed our other checks, our DFT code's and VASP's sizes differed by over a quarter at 3 of 36 sites of Pd and 12 of 55 of Pt."], "caution": "Some of these results are doubtful; see the notes after them.", "structure": {"cell": {"a": 13.564, "c": 12.644}, "sites": [["Sr", "18f", 0.0242, 0.2117, 0.391], ["Sr", "18f", 0.0344, 0.1968, 0.88], ["Rh", "3a", 0, 0, 0], ["Pd", "18f", 0.0412, 0.2631, 0.6441]], "relaxed_in": "r²SCAN", "starting_structure": "a calculated one from the Alexandria database"}, "values": {"sites": {"Sr1": {"Vzz_1e21_V_per_m2": -2.43, "asymmetry": 0.59, "isotope": "87Sr", "quadrupole_coupling_size_MHz": 17.9, "highest_NQR_line_MHz": 2.9}, "Sr2": {"Vzz_1e21_V_per_m2": 3.41, "asymmetry": 0.52, "isotope": "87Sr", "quadrupole_coupling_size_MHz": 25.2, "highest_NQR_line_MHz": 4.1}, "Rh": {"Vzz_1e21_V_per_m2": -2.93, "asymmetry": 0.0}, "Pd": {"Vzz_1e21_V_per_m2": 3.41, "asymmetry": 0.93, "Vzz_axis": "towards a neighbouring Sr", "isotope": "105Pd", "quadrupole_coupling_size_MHz": 54.5, "highest_NQR_line_MHz": 14.6}}}, "ground_state": {"method": "r²SCAN", "program": "our DFT code", "energy_above_hull_meV_per_atom": 84, "magnetic_order": "none"}, "notes_on_the_results": {"notes": ["By Löwdin's projections, Pd's d orbitals hold 9.50 electrons, and dxy + dx²−y² − (dxz + dyz)/2 − dz² is +0.02, with z along the axis of Vzz. These counts move charge from anions to cations, so they compare only between sites with like neighbours, and to about 0.03 electron. A positive imbalance makes Vzz more positive, but uneven p orbitals, which aren't counted, often outweigh it.", "At Sr1, Sr2 and Rh, a coarser mesh of k-points may change the gradient by up to a quarter, or by 0.04 × 10²¹ V/m² where it is small.", "Where the asymmetry is near 1, Vzz's sign and axis say little."]}, "run_times": {"this_property": ["Our DFT code, r²SCAN single point with electric field gradients, 2 runs (19 atoms): 28 s (160 k-points) and 35 s (7×7×7 k-mesh) on 16 vCPUs (Intel Xeon).", "Our DFT code, r²SCAN single point (19 atoms, 160 k-points): 40 s on 16 vCPUs (Intel Xeon).", "Together these used 27 vCPU-minutes."]}}